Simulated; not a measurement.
{"formula": "DyCuGe", "space_group": "P6_3mc", "property": "formation and cohesive energy", "units": {"formation energy": "eV per atom"}, "notes": ["These energies are for 0 K, without zero-point motion, and without spin–orbit coupling unless their method names it.", "The starting structure is a calculated one from the Materials Project, with 6 atoms in the primitive cell.", "Our PAW files hold the 4f electrons of Dy in the core, as those of a trivalent ion, so its 4f moments and levels are left out unless a method treats that shell by name.", "A method without structure_from relaxed the crystal itself. Its time sums all of its runs on this crystal, with any search of magnetic orders. A method with structure_from starts from that ground state, whose runs its time leaves out, and so does one with relaxed_again_from, which then relaxes the crystal by its own method. Runs on elements and free atoms, which many crystals share, are mostly left out too. Machines differ, so like runs' times can differ severalfold. K-points are counted before symmetry."], "calculated": {"the local density approximation": [{"method": "LDA", "program": "our DFT code", "notes": ["Its PAW files were made for PBE, and in tests two programs' LDA formation energies typically differed by 0.01 eV per atom, and by 0.02 in oxides."], "values": {"formation energy": -0.748}, "vCPU_hours": 0.26, "longest_run": "Our DFT code, LDA relaxation (6 atoms, 486 k-points, 8 steps): 98 s on 4 vCPUs (Intel Xeon)"}], "GGAs": [{"method": "AM05", "program": "VASP 6.6.1", "values": {"formation energy": -0.722}}, {"method": "BLYP", "program": "our DFT code", "values": {"formation energy": -0.637}, "vCPU_hours": 0.26, "longest_run": "Our DFT code, BLYP relaxation (6 atoms, 405 k-points, 10 steps): 1.8 min on 4 vCPUs (Intel Xeon)"}, {"method": "PBE", "program": "our DFT code", "values": {"formation energy": -0.691}, "vCPU_hours": 0.21, "longest_run": "Our DFT code, PBE relaxation (6 atoms, 405 k-points, 5 steps): 53 s on 4 vCPUs (Intel Xeon)"}, {"method": "PBEsol", "program": "our DFT code", "values": {"formation energy": -0.735}, "vCPU_hours": 0.21, "longest_run": "Our DFT code, PBEsol relaxation (6 atoms, 405 k-points, 7 steps): 53 s on 4 vCPUs (Intel Xeon)"}, {"method": "revPBE", "program": "our DFT code", "values": {"formation energy": -0.674}, "vCPU_hours": 0.25, "longest_run": "Our DFT code, revPBE relaxation (6 atoms, 405 k-points, 8 steps): 87 s on 4 vCPUs (Intel Xeon)"}, {"method": "RPBE", "program": "our DFT code", "values": {"formation energy": -0.667}, "vCPU_hours": 0.24, "longest_run": "Our DFT code, RPBE relaxation (6 atoms, 405 k-points, 10 steps): 78 s on 4 vCPUs (Intel Xeon)"}], "GGAs with dispersion forces": [{"method": "BEEF-vdW", "program": "VASP 6.6.1", "values": {"formation energy": -0.669}}, {"method": "optB86b-vdW", "program": "VASP 6.6.1", "values": {"formation energy": -0.731}}, {"method": "optB88-vdW", "program": "VASP 6.6.1", "values": {"formation energy": -0.716}}, {"method": "PBE+D3", "program": "our DFT code", "values": {"formation energy": -0.721}, "vCPU_hours": 0.24, "longest_run": "Our DFT code, PBE+D3 relaxation (6 atoms, 405 k-points, 8 steps): 79 s on 4 vCPUs (Intel Xeon)"}, {"method": "rev-vdW-DF2", "program": "VASP 6.6.1", "values": {"formation energy": -0.725}}, {"method": "revPBE+D3", "program": "our DFT code", "values": {"formation energy": -0.718}, "vCPU_hours": 0.24, "longest_run": "Our DFT code, revPBE+D3 relaxation (6 atoms, 405 k-points, 8 steps): 80 s on 4 vCPUs (Intel Xeon)"}, {"method": "rVV10", "program": "VASP 6.6.1", "values": {"formation energy": -0.647}}, {"method": "vdW-DF-cx", "program": "VASP 6.6.1", "values": {"formation energy": -0.747}}, {"method": "vdW-DF2", "program": "VASP 6.6.1", "values": {"formation energy": -0.591}}, {"method": "vdW-DF3-opt2", "program": "VASP 6.6.1", "values": {"formation energy": -0.729}}], "meta-GGAs": [{"method": "LAK", "program": "VASP 6.6.1", "values": {"formation energy": -0.681}}, {"method": "MS2", "program": "VASP 6.6.1", "values": {"formation energy": -0.718}}, {"method": "revTPSS", "program": "VASP 6.6.1", "notes": ["In our tests this functional took one or more elements, which it isn't run on, to energies that seem too low by over 0.1 eV per atom. A compound could do the same."], "values": {"formation energy": -0.748}}, {"method": "r²SCAN", "program": "our DFT code", "values": {}, "vCPU_hours": 0.16, "longest_run": "Our DFT code, r²SCAN single point with band energies (6 atoms, 600 k-points, bands at 168 k-points): 33 s on 4 vCPUs (Intel Xeon)"}, {"method": "r²SCAN", "program": "VASP 6.6.1", "values": {}}, {"method": "r²SCAN+D3", "program": "our DFT code", "values": {"formation energy": -0.782}, "vCPU_hours": 0.17, "longest_run": "Our DFT code, r²SCAN+D3 single point with band energies (6 atoms, 600 k-points, bands at 168 k-points): 35 s on 4 vCPUs (Intel Xeon)"}, {"method": "r²SCAN+D4", "program": "our DFT code", "values": {"formation energy": -0.771}, "vCPU_hours": 0.19, "longest_run": "Our DFT code, r²SCAN+D4 single point with band energies (6 atoms, 600 k-points, bands at 168 k-points): 34 s on 4 vCPUs (Intel Xeon)"}, {"method": "r²SCAN+rVV10", "program": "our DFT code", "values": {}, "vCPU_hours": 0.19, "longest_run": "Our DFT code, r²SCAN+rVV10 single point with band energies (6 atoms, 600 k-points, bands at 168 k-points): 35 s on 4 vCPUs (Intel Xeon)"}, {"method": "SCAN", "program": "VASP 6.6.1", "values": {"formation energy": -0.783}}], "hybrid functionals": [{"method": "B3LYP", "program": "our DFT code", "values": {"formation energy": -0.733}, "vCPU_hours": 1.4, "longest_run": "Our DFT code, B3LYP relaxation (6 atoms, 144 k-points, 6 steps): 4.6 min on 16 vCPUs (Intel Xeon)"}, {"method": "HSE06", "program": "our DFT code", "values": {"formation energy": -0.778}, "vCPU_hours": 1.8, "longest_run": "Our DFT code, HSE06 relaxation (6 atoms, 144 k-points, 7 steps): 6.2 min on 16 vCPUs (Intel Xeon)"}, {"method": "HSE06+D3", "program": "our DFT code", "values": {"formation energy": -0.847}, "vCPU_hours": 1.2, "longest_run": "Our DFT code, HSE06+D3 relaxation (6 atoms, 144 k-points, 8 steps): 3.7 min on 16 vCPUs (AMD EPYC)"}, {"method": "HSEsol", "program": "our DFT code", "values": {"formation energy": -0.814}, "vCPU_hours": 1.5, "longest_run": "Our DFT code, HSEsol relaxation (6 atoms, 144 k-points, 7 steps): 5.0 min on 16 vCPUs (Intel Xeon)"}, {"method": "PBE0", "program": "our DFT code", "values": {}, "vCPU_hours": 2.5, "longest_run": "Our DFT code, PBE0 relaxation (6 atoms, 144 k-points, 7 steps): 8.8 min on 16 vCPUs (Intel Xeon)"}, {"method": "r²SCAN0", "program": "our DFT code", "values": {"formation energy": -0.83}, "vCPU_hours": 3.0, "longest_run": "Our DFT code, r²SCAN0 relaxation (6 atoms, 144 k-points, 6 steps): 11 min on 16 vCPUs (Intel Xeon)"}, {"method": "r²SCANh", "program": "our DFT code", "values": {"formation energy": -0.796}, "vCPU_hours": 0.98, "longest_run": "Our DFT code, r²SCANh relaxation (6 atoms, 144 k-points, 4 steps): 3.1 min on 16 vCPUs (Intel Xeon)"}]}, "without_a_value": [{"methods": ["OFR2 in VASP"], "why": "Our set-up doesn't run it."}]}